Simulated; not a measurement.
{"formula": "Ni5Pt", "space_group": "P-62m", "property": "plasma frequency and Fermi velocity", "method": {"name": "r²SCAN", "program": "The DFT code and BoltzTraP2 26.3.1", "known_error": "In our tests on 28 metals, its plasma frequencies missed the measured ones by 13% in the median and were mostly too high, most of all in the magnets Fe and FeSn, at 1.7 and 2.6 times the measured."}, "notes": ["BoltzTraP2 interpolated the bands from 1456 irreducible k-points. The sums over the Fermi surface are at 300 K, without spin–orbit coupling. The plasma frequency is Drude's, unscreened. All electrons are taken to have one mean free path λ, which isn't calculated. Correlations that make electrons heavier are left out.", "These are the figures of the magnetic order that is given, and can change much with that order.", "The remaining notes are on the crystal's structure and ground state.", "r²SCAN can give a metal moments that are too large, or that the real one lacks, and can choose the wrong order."], "caution": "The crystal's structure or ground state is in some doubt; see the notes after the results.", "values": {"plasma_frequency_eV": 5.61, "rms_fermi_velocity_1e5_m_per_s": 3.14, "resistivity_times_mean_free_path_1e-16_ohm_m2": 6.93, "lowest_plasma_frequency_eV": 5.42, "highest_plasma_frequency_eV": 5.7, "resistivity_times_mean_free_path_along_best_axis_1e-16_ohm_m2": 6.22, "resistivity_times_mean_free_path_along_worst_axis_1e-16_ohm_m2": 7.34, "spin_polarisation_of_current_percent": 43}, "structure": {"cell": {"a": 4.369, "c": 4.164}, "sites": [["Ni", "2c", "1/3", "2/3", 0], ["Ni", "3g", 0.3444, 0, 0.5], ["Pt", "1a", 0, 0, 0]], "relaxed_in": "r²SCAN", "starting_structure": "a calculated one from the Alexandria database"}, "ground_state": {"method": "r²SCAN", "program": "dft", "energy_above_hull_meV_per_atom": 57, "magnetic_order": "ferromagnetic"}, "notes_on_the_results": {"notes": ["The plasma frequency is 5.70 eV in the ab plane and 5.42 along c, with a root mean square of 5.61.", "The resistivity times λ is 7.34 × 10⁻¹⁶ Ω m² in the ab plane and 6.22 along c, with a harmonic mean of 6.93.", "The mean plasma frequency is 4.74 eV for the majority spin and 2.99 eV for the minority spin, which add in squares. In these sums the two spins have 0.15 and 1.25 states per eV and atom, with root-mean-square velocities of 8.13 and 1.77 × 10⁵ m/s. With one relaxation time, the current's spin polarisation is 43%, in favour of the majority spin.", "The remaining notes are on the crystal's structure and ground state.", "Another structure of this formula, one from Alexandria in space group Cmmm, lies 49 meV per atom below the crystal."]}, "run_times": {"this_property": ["r²SCAN single point with band energies (6 atoms, 12×12×12 k-mesh, bands at 96 k-points, spin-polarised): 1.8 min on 4 vCPUs (Intel Xeon).", "r²SCAN single point with band energies, 8 runs (6 atoms, 12×12×12 k-mesh, spin-polarised): from 16 s (bands at 243 k-points) to 78 s (bands at 485 k-points) on 16 vCPUs, summing to 6.1 min.", "BoltzTraP2, band interpolation and Boltzmann transport, 4 runs (6 atoms): from 29 s (16 bands, 96 irreducible k-points) to 52 s (17 bands, 1,456 irreducible k-points) on 4 vCPUs, summing to 2.6 min.", "Together these used 1.9 vCPU-hours."]}}